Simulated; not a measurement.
{"formula": "Rb2MnSnBr6", "space_group": "Fm-3m", "property": "effective masses", "method": {"name": "r²SCAN+U+rVV10 without spin–orbit coupling or phonons, as the bare bands' conductivity masses, averaged over each edge's carriers at 300 K", "program": "The DFT code and BoltzTraP2 26.3.1", "known_error": "We have no test on magnets, whose masses depend strongly on the functional and the U."}, "notes": ["The distance to the next band is the least at one k-point, among the states within 0.1 eV of the edge.", "The masses are averaged over magnetic domains.", "Spin–orbit coupling on its heavy atoms can change the masses markedly.", "The moments are held in their order, which a real crystal may have lost at 300 K. Another order, even of nearly the same energy, can halve or double a heavy mass.", "These masses can depend strongly on the U, and with the same U two codes differed by a quarter in one of our tests. Real carriers in such a crystal may hop as small polarons, which are left out.", "The remaining notes are on the crystal's structure and ground state.", "In our tests on five chlorides and bromides, the gap in r²SCAN with a U was up to 1.5 eV too narrow.", "r²SCAN+U+rVV10 can choose the wrong magnetic order, or give one to a crystal that really has none."], "structure": {"cell": {"a": 11.086}, "sites": [["Rb", "8c", 0.25, 0.25, 0.25], ["Mn", "4a", 0, 0, 0], ["Sn", "4b", 0.5, 0.5, 0.5], ["Br", "24e", 0.2395, 0, 0]], "relaxed_in": "r²SCAN+U+rVV10 (U = 1.7 eV on Mn)", "starting_structure": "a calculated one from the Open Quantum Materials Database"}, "values": {"electron_mass_mₑ": 0.38, "electron_density_of_states_mass_mₑ": 0.87, "effective_density_of_conduction_states_at_300_K_per_cm3": 2.1e+19, "distance_to_the_next_conduction_band_of_its_spin_eV": 0.56, "hole_mass_mₑ": 1.1, "hole_density_of_states_mass_mₑ": 2.2, "effective_density_of_valence_states_at_300_K_per_cm3": 8.2e+19, "distance_to_the_next_valence_band_of_its_spin_eV": 0.37}, "ground_state": {"method": "r²SCAN+U+rVV10", "program": "dft", "energy_above_hull_meV_per_atom": 49, "magnetic_order": "antiferromagnetic"}, "notes_on_the_results": {"notes": ["The magnetic cell is twice as large as the crystal's primitive cell. That folds the bands, so the next band can be the same one, brought from another wavevector."]}, "run_times": {"this_property": ["r²SCAN+U+rVV10 single point with band energies, 6 runs (20 atoms, 64 k-points, spin-polarised): from 21 s (bands at 16 k-points) to 4.5 min (bands at 320 k-points) on 16 vCPUs, summing to 8.9 min.", "BoltzTraP2, band interpolation and Boltzmann transport (20 atoms, 8 bands, 448 irreducible k-points): 8 s on 4 vCPUs (AMD EPYC).", "Together these used 2.4 vCPU-hours."]}}